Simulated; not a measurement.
{"molecule": "CoO2", "what": "How cobalt dioxide ionises, takes up an electron and breaks into ions, in the gas", "formula": "CoO2", "about": "Each species is calculated as one molecule in vacuum, in its lowest form found. Molecules are chosen to fill series, and some have never been made.", "series": ["The ions of MO2, in the gas", "Ions by the loss of O from MO2, in the gas"], "method": {"program": "PySCF 2.15.1, with density fitting. Our own code converges most of its orbitals, by direct minimisation, moves the atoms, and does some of its sums in a faster order.", "structures": "Relaxed in ωB97X-D3(BJ) and def2-TZVP (def2-SVP on C and H past 12 atoms), with core potentials beyond Kr, and with diffuse s and p functions for an anion. Differences of its forces gave the harmonic vibrations. Hirshfeld's charges and spins rest on spherical, spin-restricted Hartree–Fock atoms in their ground configurations, with fractional fillings.", "search": "A neutral's shapes, conformers and spins were searched with the learned potential OrbMol-v2, and then with DFT. Each ion was relaxed in its likely spins, first in def2-SVP, from the neutral's structure, from forms that the potential proposed and, with up to 8 atoms, from stretched and bent ones. It's the lowest form that any start reached, even if its bonds changed. Other isomers weren't searched for, and may lie lower.", "energies": "Differences of single points on those structures, with all electrons and scalar relativity (X2C), in x2c-TZVPPall with diffuse s, p and d functions (on H, x2c-TZVPall with a diffuse s). Each electronic state is the lowest found in ωB97X-D3(BJ), and the other methods start from it. Open shells are unrestricted, and so is a singlet where that was found to lower it. The main method is ωB97M-V, whose VV10 term is added after convergence, and B2GP-PLYP is a double hybrid. Each species has the spin that is lowest in ωB97M-V, unless all three other functionals put another lower. PBE0, and r²SCAN more so, tend to spread a hole or an extra electron too widely, which makes such ions too stable. An anion counts only if it holds its electron, in ωB97M-V and at its own structure, since the energy of one that doesn't depends on the basis.", "CCSD(T)": "On BHandHLYP's determinant of the same state, in x2c-QZVPPall with diffuse s to f functions (on H, x2c-TZVPPall with diffuse s and p). The empty orbitals are cut to the natural ones with fillings over about 10⁻⁴, and MP2 adds the rest. The valence is correlated, with the outer core of groups 1 to 12 and the filled d shell of groups 13 and 14. It isn't extrapolated to a complete basis.", "shared_terms": "Every method's value includes the same spin–orbit shift, from two-component X2C with Boettger's screening, in a split-valence basis, with 30% exact and 70% non-collinear Slater exchange, whose spin part is scaled where a transition metal's spin would otherwise change. In tests that scaling itself lowered a state by up to 0.14 eV (2% of an ionisation energy), and which states had it isn't recorded. The shift can also miss much of a degenerate level's lowering, which matters most in small radicals of heavy metals. Adiabatic values and thresholds are for 0 K, with the same unscaled zero-point energies. Vertical ones have none. An affinity is positive where the anion lies below the neutral."}, "checks_against_measurements": ["On 24 measured vertical ionisation energies of transition metals' compounds (d⁰ and d¹⁰ halides and oxides, metallocenes and two carbonyls), ωB97M-V is off by a mean of 0.22 eV (2.3%), which passes the limit of 5% that was set beforehand, as do its trends. It had no case like this one, so this counts as unchecked.", "On 23 measured adiabatic ionisation energies of transition metals' compounds (small oxides, carbonyls, Cp compounds and three monofluorides), ωB97M-V is off by a mean of 0.22 eV (2.9%), which passes the limit of 5% that was set beforehand, as do its trends. It had no case like this one, so this counts as unchecked.", "On 36 measured adiabatic electron affinities of transition metals' compounds (mostly oxides and carbonyls, with only two halides), ωB97M-V is off by a mean of 0.20 eV (9.8%), which passes the limit of 12% that was set beforehand, as do its trends. It had no case like this one, so this counts as unchecked.", "On 14 measured vertical detachment energies (two thirds of them of metal halides' closed-shell anions), ωB97M-V is off by a mean of 0.13 eV (2.7%), but that is too few to judge. It gave no value for 1 more. Its mean signed error is -2.0%, and its largest is 0.22 eV. Its differences between related molecules are 17% off, and 5 of the 5 that are clearly not zero have the right sign. The other methods' mean errors are PBE0-D3(BJ) 11.1% on 14, r²SCAN-D4 15.0% on 14, B2GP-PLYP-D3(BJ) 5.4% on 14, CCSD(T) 1.2% on 14.", "On 16 measured thresholds of dissociative ionisation (of halomethanes, three hydrides and three carbonyls), ωB97M-V is off by a mean of 0.25 eV (2.1%), which passes the limit of 3% that was set beforehand, as do its trends. It had no case like this one, so this counts as unchecked.", "Vertical affinities and the other thresholds have no check of their own."], "check_of_the_search": "120 of these molecules, of up to 25 atoms, were drawn at random and calculated again from other starts, with twice the search. Of 63 main-group ones, 59 kept their ionisation energies and adiabatic affinity within 0.05 eV (about 0.5% of an ionisation energy), and in 1 a value changed by over 0.2 eV or only one search found the ion. Of 57 with a transition metal, 54 kept their ionisation energies and adiabatic affinity within 0.05 eV (about 0.5% of an ionisation energy), and in none a value changed by over 0.2 eV or only one search found the ion.", "check_in_a_second_code": "Psi4 1.11 repeated ωB97M-V's single points for 56 small molecules drawn at random, from its own first guess and with no search for the electronic state. Of 99 adiabatic ionisation energies and affinities, 88 agree within 0.02 eV (about 0.2% of an ionisation energy, or 1% of an affinity), and 9 differ by over 0.1 eV. In 8 of those Psi4's total energies are the higher, as they would be if it stopped in a higher state. The median difference is 0.3 meV. ", "doubts": ["Some of these results are doubtful; see the notes after them."], "ionisation": {"vertical_ionisation_energy": {"eV": {"ωB97M-V": 10.67, "PBE0-D3(BJ)": 10.59, "r²SCAN-D4": 10.44, "B2GP-PLYP-D3(BJ)": 10.73, "CCSD(T)": 10.6}, "agreement": "They agree on its sign, and span 0.29 eV (3% of ωB97M-V's).", "of_which_eV": {"spin–orbit": -0.06}}, "adiabatic_ionisation_energy": {"the_ion_is": "rearranged", "eV": {"ωB97M-V": 8.9, "PBE0-D3(BJ)": 9.04, "r²SCAN-D4": 9.72, "B2GP-PLYP-D3(BJ)": 9.61, "CCSD(T)": 9.46}, "agreement": "They agree on its sign, and span 0.82 eV (9% of ωB97M-V's).", "of_which_eV": {"zero-point": 0.03}}, "the_ion's_relaxation_from_the_neutral's_structure_in_ωB97M-V_eV": -1.86, "the_orbital_that_is_emptied_in_ωB97M-V": {"percent_on": {"O 2p": 88, "Co 3d": 11}, "rms_radius_Å": 1.1, "without_that_electron_it_is_a": "triplet"}, "notes": ["CoO2⁺ has 1 new O–O contact at a bonding distance (1.28 Å).", "A spectrum is unlikely to show the adiabatic value, since that form is so unlike the neutral, and a barrier may lie between them.", "In the search's def2-SVP, the lowest form with the neutral's bonds is a triplet 1.7 eV higher, which may not be a minimum."]}, "attachment": {"vertical_electron_affinity": {"eV": {"ωB97M-V": 3.05, "PBE0-D3(BJ)": 2.98, "r²SCAN-D4": 3.0, "B2GP-PLYP-D3(BJ)": 3.09, "CCSD(T)": 3.3}, "agreement": "They agree on its sign, and span 0.32 eV (10% of ωB97M-V's).", "of_which_eV": {"spin–orbit": 0.0}}, "adiabatic_electron_affinity": {"eV": {"ωB97M-V": 3.2, "PBE0-D3(BJ)": 3.13, "r²SCAN-D4": 3.13, "B2GP-PLYP-D3(BJ)": 3.22, "CCSD(T)": 3.44}, "agreement": "They agree on its sign, and span 0.31 eV (10% of ωB97M-V's).", "of_which_eV": {"zero-point": -0.02, "spin–orbit": 0.0}}, "anion's_vertical_detachment_energy": {"eV": {"ωB97M-V": 3.33, "PBE0-D3(BJ)": 3.23, "r²SCAN-D4": 3.14, "B2GP-PLYP-D3(BJ)": 4.07, "CCSD(T)": 3.54}, "agreement": "They agree on its sign, and span 0.93 eV (28% of ωB97M-V's)."}, "the_ion's_relaxation_from_the_neutral's_structure_in_ωB97M-V_eV": -0.17, "the_extra_electron's_orbital_in_the_relaxed_anion_in_ωB97M-V": {"percent_on": {"O 2p": 90, "Co 3d": 8}, "rms_radius_Å": 1.1, "without_that_electron_it_is_a": "quartet"}}, "breaking": {"a_threshold_is": "The least energy that an electron has to bring, for two parts at rest in their lowest forms. An ion can appear later than that, since no barrier or rate of breaking is calculated, and attachment happens only at the molecule's resonances, which aren't calculated either. A negative threshold means that the step gives out energy. To break a bond into neutrals or an ion pair, an electron usually has to excite the molecule first, which can take several eV more than the energy given. Only the breaks that are listed were calculated, and another, such as one within a ligand or the loss of H2 or HX, may need less.", "breaks": [{"parts": [{"species": "CoO", "name": "cobalt monoxide", "spins": {"CoO": "quartet", "CoO⁺": "quintet", "CoO⁻": "quintet"}, "in_ωB97M-V_eV": {"adiabatic ionisation energy": 8.7, "adiabatic electron affinity": 1.51}}, {"species": "O", "name": "oxygen atom", "spins": {"O": "triplet", "O⁺": "quartet", "O⁻": "doublet"}, "in_ωB97M-V_eV": {"adiabatic ionisation energy": 13.79, "adiabatic electron affinity": 1.47}}], "thresholds": [{"bond dissociation energy at 0 K": "CoO2 → CoO + O", "eV": {"ωB97M-V": 3.32, "PBE0-D3(BJ)": 3.5, "r²SCAN-D4": 3.87, "B2GP-PLYP-D3(BJ)": 3.96, "CCSD(T)": 3.28}, "agreement": "They agree on its sign, and span 0.68 eV (20% of ωB97M-V's).", "of_which_eV": {"zero-point": -0.04, "spin–orbit": 0.0}}, {"dissociative ionisation": "e⁻ + CoO2 → CoO⁺ + O + 2 e⁻", "eV": {"ωB97M-V": 12.01, "PBE0-D3(BJ)": 12.09, "r²SCAN-D4": 12.52, "B2GP-PLYP-D3(BJ)": 12.04, "CCSD(T)": 11.97}, "agreement": "They agree on its sign, and span 0.55 eV (5% of ωB97M-V's).", "of_which_eV": {"zero-point": -0.05, "spin–orbit": 0.0}, "dissociation_energy_of_CoO2⁺_into_these_in_ωB97M-V_eV": 3.11}, {"dissociative ionisation": "e⁻ + CoO2 → CoO + O⁺ + 2 e⁻", "eV": {"ωB97M-V": 17.11, "PBE0-D3(BJ)": 17.33, "r²SCAN-D4": 17.55, "B2GP-PLYP-D3(BJ)": 17.61, "CCSD(T)": 16.78}, "agreement": "They agree on its sign, and span 0.83 eV (5% of ωB97M-V's).", "of_which_eV": {"zero-point": -0.04, "spin–orbit": 0.0}, "dissociation_energy_of_CoO2⁺_into_these_in_ωB97M-V_eV": 8.2}, {"dissociative attachment": "e⁻ + CoO2 → CoO⁻ + O", "eV": {"ωB97M-V": 1.81, "PBE0-D3(BJ)": 1.93, "r²SCAN-D4": 2.29, "B2GP-PLYP-D3(BJ)": 2.02, "CCSD(T)": 1.72}, "agreement": "They agree on its sign, and span 0.57 eV (31% of ωB97M-V's).", "of_which_eV": {"zero-point": -0.05, "spin–orbit": 0.0}, "dissociation_energy_of_CoO2⁻_into_these_in_ωB97M-V_eV": 5.0}, {"dissociative attachment": "e⁻ + CoO2 → CoO + O⁻", "eV": {"ωB97M-V": 1.85, "PBE0-D3(BJ)": 2.13, "r²SCAN-D4": 2.38, "B2GP-PLYP-D3(BJ)": 2.59, "CCSD(T)": 1.89}, "agreement": "They agree on its sign, and span 0.74 eV (40% of ωB97M-V's).", "of_which_eV": {"zero-point": -0.04, "spin–orbit": 0.0}, "dissociation_energy_of_CoO2⁻_into_these_in_ωB97M-V_eV": 5.05}, {"ion pair": "e⁻ + CoO2 → CoO⁺ + O⁻ + e⁻", "eV": {"ωB97M-V": 10.54, "PBE0-D3(BJ)": 10.72, "r²SCAN-D4": 11.03, "B2GP-PLYP-D3(BJ)": 10.67, "CCSD(T)": 10.57}, "agreement": "They agree on its sign, and span 0.49 eV (5% of ωB97M-V's).", "of_which_eV": {"zero-point": -0.05, "spin–orbit": 0.0}}]}], "notes": ["In ωB97M-V the lowest dissociative ionisation here is e⁻ + CoO2 → CoO⁺ + O + 2 e⁻, at 12.01 eV. It's the lowest in the other methods too.", "In ωB97M-V the lowest dissociative attachment here is e⁻ + CoO2 → CoO⁻ + O, at 1.81 eV. It's the lowest in the other methods too."]}, "structures": [{"species": "CoO2", "spin": "quartet", "⟨S²⟩_in_ωB97M-V": 4.63, "spins_relaxed": ["doublet", "quartet", "sextet"], "electronic_energies_of_other_low_spins_over_this_one_eV": {"sextet": {"ωB97M-V": 0.11, "PBE0-D3(BJ)": 0.13, "r²SCAN-D4": 0.32, "B2GP-PLYP-D3(BJ)": 0.66}, "doublet": {"ωB97M-V": 0.38, "PBE0-D3(BJ)": 0.45, "r²SCAN-D4": 0.45, "B2GP-PLYP-D3(BJ)": 1.04, "note": "This is a mixture of spins (⟨S²⟩ is 2.42 in ωB97M-V), so the pure doublet's gap may differ much."}}, "starts_relaxed": {"by the learned potential": 30, "by DFT": 15}, "in_ωB97X-D3(BJ)": {"parts": [{"part": "Co", "count": 1, "Hirshfeld_charge_e": 0.61, "Hirshfeld_spin": 2.81}, {"part": "O", "count": 1, "distances_Å": {"Co–O": 1.77}, "Hirshfeld_charge_e": -0.3, "Hirshfeld_spin": -0.76}, {"part": "O", "count": 1, "distances_Å": {"Co–O": 1.624}, "Hirshfeld_charge_e": -0.32, "Hirshfeld_spin": 0.95}], "angles_degrees": {"O–Co–O": [180]}, "zero_point_energy_eV": 0.101, "harmonic_wavenumbers_cm⁻¹": "95 118 611 809", "atoms_Å": "Co 0.000 0.000 0.000; O 1.655 -0.154 0.608; O -1.519 0.137 -0.557"}}, {"species": "CoO2⁺", "spin": "triplet", "⟨S²⟩_in_ωB97M-V": 2.96, "spins_relaxed": ["singlet", "triplet", "quintet"], "starts_relaxed": {"by the learned potential": 24, "by DFT": 9}, "in_ωB97X-D3(BJ)": {"parts": [{"part": "Co", "count": 1, "Hirshfeld_charge_e": 0.96, "Hirshfeld_spin": 2.46}, {"part": "O", "count": 2, "distances_Å": {"Co–O": 1.928}, "Hirshfeld_charge_e": 0.02, "Hirshfeld_spin": -0.23}], "angles_degrees": {"O–Co–O": [39]}, "zero_point_energy_eV": 0.131, "harmonic_wavenumbers_cm⁻¹": "368 428 1322", "atoms_Å": "Co 0.000 0.000 0.000; O -1.612 1.009 -0.321; O -1.454 0.158 -1.258"}}, {"species": "CoO2⁻", "spin": "quintet", "⟨S²⟩_in_ωB97M-V": 6.04, "spins_relaxed": ["singlet", "triplet", "quintet", "septet"], "electronic_energies_of_other_low_spins_over_this_one_eV": {"triplet": {"ωB97M-V": 0.31, "PBE0-D3(BJ)": 0.46, "r²SCAN-D4": 0.37, "B2GP-PLYP-D3(BJ)": 0.76, "note": "This is a mixture of spins (⟨S²⟩ is 2.70 in ωB97M-V), so the pure triplet's gap may differ much."}, "singlet": {"ωB97M-V": 0.4, "PBE0-D3(BJ)": 0.51, "r²SCAN-D4": 0.02, "B2GP-PLYP-D3(BJ)": 0.08, "note": "This is a mixture of spins (⟨S²⟩ is 0.45 in ωB97M-V), so the pure singlet's gap may differ much."}}, "starts_relaxed": {"by the learned potential": 52, "by DFT": 18}, "in_ωB97X-D3(BJ)": {"parts": [{"part": "Co", "count": 1, "Hirshfeld_charge_e": 0.25, "Hirshfeld_spin": 2.93}, {"part": "O", "count": 2, "distances_Å": {"Co–O": 1.672}, "Hirshfeld_charge_e": -0.62, "Hirshfeld_spin": 0.53}], "angles_degrees": {"O–Co–O": [180]}, "zero_point_energy_eV": 0.119, "harmonic_wavenumbers_cm⁻¹": "116 117 804 884", "atoms_Å": "Co 0.000 0.000 0.000; O 1.570 -0.145 0.559; O -1.569 0.146 -0.559"}}], "notes_on_the_results": {"doubts": ["ωB97M-V is 0.56 eV from CCSD(T) for the adiabatic ionisation energy, so the main value is unsure.", "The double hybrid lies 0.74 eV outside the other functionals' range for the anion's vertical detachment energy. Either side may be wrong, as where one determinant describes a species badly.", "The sextet of CoO2 lies too close to its quartet to be sure of its spin.", "In ωB97M-V, CoO2 is a mixture of spins (⟨S²⟩ is 4.63, against 3.75 for a pure quartet), and no energy is corrected for that.", "In ωB97M-V, CoO2⁺ is a mixture of spins (⟨S²⟩ is 2.96, against 2.00 for a pure triplet), and no energy is corrected for that.", "The run of CoO2⁺ with spin–orbit coupling didn't converge in its own spin, so its values lack that shift.", "In the reference determinant of B2GP-PLYP-D3(BJ), CoO is a mixture of spins (⟨S²⟩ is 4.24, against 3.75 for a pure quartet), which makes B2GP-PLYP-D3(BJ) less sure.", "The triplet of CoO⁻ lies too close to its quintet to be sure of its spin.", "In ωB97M-V, CoO2⁺ at the neutral's structure is a mixture of spins (⟨S²⟩ is 3.71, against 2.00 for a pure triplet), and no energy is corrected for that.", "In ωB97M-V, CoO2 at the anion's structure is a mixture of spins (⟨S²⟩ is 4.60, against 3.75 for a pure quartet), and no energy is corrected for that.", "The run of CoO2 at the anion's structure with spin–orbit coupling didn't converge in its own spin, so its values lack that shift."]}, "run_times": ["search over shapes, conformers and spins, with the learned potential OrbMol-v2, 2 runs (2 to 3 atoms): 11 to 18 s each on 4 vCPUs (AMD EPYC, Intel Xeon).", "ωB97X-D3(BJ) relaxations of a neutral species, with its vibrations, and its single points in four functionals and with spin–orbit coupling, and its ions at that structure, its Hartree–Fock orbitals and its dipole in small fields, in PySCF, 3 runs (1 to 3 atoms): 36 to 485 s each on 4 vCPUs (AMD EPYC).", "CCSD(T) in a quadruple-zeta basis, in PySCF, 9 runs (2 to 3 atoms): 39 to 297 s each on 8 vCPUs (AMD EPYC, Intel Xeon).", "search over the ions' shapes, conformers and spins, with the learned potential OrbMol-v2 (3 atoms): 30 s on 4 vCPUs (AMD EPYC).", "ωB97X-D3(BJ) relaxations of a cation, with its vibrations, and its single points in four functionals and with spin–orbit coupling, in PySCF, 3 runs (1 to 3 atoms): 7 to 450 s each on 4 vCPUs (AMD EPYC).", "ωB97X-D3(BJ) relaxations of an anion, with its vibrations, and its single points in four functionals and with spin–orbit coupling, in PySCF, 3 runs (1 to 3 atoms): 10 to 1,572 s each on 4 vCPUs (AMD EPYC).", "CCSD(T) in a quadruple-zeta basis, in PySCF, 3 runs (1 atoms): 5 to 10 s each on 4 vCPUs (AMD EPYC)."]}